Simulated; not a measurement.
{"formula": "YPSe3S", "space_group": "P-1", "property": "lattice thermal conductivity", "of": {"temperature_K": 300}, "method": {"name": "the phonons' Boltzmann equation with three-phonon, four-phonon and isotope scattering, and wave-like tunnelling between branches, on forces from r²SCAN+rVV10", "program": "The DFT code, phono3py 4.13 and FourPhonon 1.3, with our own scripts for the force constants", "known_error": "In our test of r²SCAN+rVV10 near 300 K on 14 crystals of layers or chains, and none of molecules, it was typically a factor of 1.4 from the measured value, and mostly too high."}, "notes": ["Se and S are ordered here on sites with like surroundings, over which a real sample may mix them at random. The conductivity is the ordered model's. Scattering by disorder is left out, so the disordered alloy's may be several times lower, above all where it mixes unlike masses.", "The conductivity is a mean over directions, for the perfect lattice as it is at 0 K, whether or not that survives to this temperature.", "The force constants were fitted to the forces in 142 randomly displaced supercells, with Born charges found by perturbation theory with r²SCAN.", "Across weak bonds the value is the least sure: in three layered crystals, other random supercells moved it by 11 to 24%, and the ratio of the best direction to the worst by up to 37%.", "The strongest bonds set the cubic forces' share, which says little of a loosely held atom.", "The carriers' medians are weighted by the heat that each mode carries, and that of the free path needn't be the product of the other two. These medians follow whichever modes still carry the heat, so more scattering can raise them.", "The carriers' speed along a direction is only its part that way, and the figures that name no direction are of the mean.", "Branches are counted from the lowest at each wavevector.", "The phonons' mesh has 729 wavevectors, and a listed mode's share of the heat is that of all its equivalent wavevectors together. The modes nearest Γ also stand for the longer waves that the mesh misses, so their shares, and those of the lowest frequencies, depend on the mesh.", "Tunnelling between branches is in the conductivity, and is left out of the shares of the heat and of the medians.", "An element's sites are numbered in the order in which the structure lists them.", "Wavevectors q are in the reciprocal axes of the conventional cell.", "The remaining notes are on the crystal's structure and ground state.", "The gap in r²SCAN+rVV10 is typically 20 to 30% too narrow, by our tests."], "structure": {"cell": {"a": 6.57, "b": 6.746, "c": 7.033, "alpha": 87.66, "beta": 87.79, "gamma": 84.62}, "sites": [["Y", "2i", 0.2059, 0.2075, 0.0619], ["P", "2i", 0.2987, 0.7579, 0.7956], ["Se", "2i", 0.104, 0.5129, 0.7518], ["Se", "2i", 0.3791, 0.7676, 0.1005], ["Se", "2i", 0.4315, 0.2573, 0.3902], ["S", "2i", 0.0945, 0.0055, 0.7461]], "relaxed_in": "r²SCAN+rVV10", "starting_structure": "a calculated one from the Open Quantum Materials Database"}, "values": {"conductivity_W_per_m_K": 1.8, "conductivity_by_axis_W_per_m_K": {"a": 2.7, "b": 2.0, "c": 0.83}, "principal_conductivities_W_per_m_K": [0.81, 1.9, 2.8], "isotopically_pure_conductivity_W_per_m_K": 1.9, "conductivity_in_100_nm_grains_W_per_m_K": 1.3, "conductivity_by_axis_within_one_100_nm_grain_W_per_m_K": {"a": 2.0, "b": 1.5, "c": 0.52}, "frequency_below_which_heat_is_carried_in_100_nm_grains_cm-1": {"50%": 37, "90%": 124}, "percent_of_heat_by_the_lowest_three_branches_in_100_nm_grains": 70, "lattice_thermal_diffusivity_mm2_per_s": 1.3, "isochoric_heat_capacity_MJ_per_m3_K": 1.45, "heat_carriers": {"median_free_path_nm": 28, "median_speed_km_per_s": 1.7, "median_lifetime_ps": 15, "percent_of_heat_capacity_that_carries_half_the_heat": 1.1}, "heat_carriers_along_the_best_direction": {"median_speed_km_per_s": 1.5, "median_lifetime_ps": 13, "percent_of_heat_capacity_that_carries_half_the_heat": 0.85}, "heat_carriers_along_the_worst_direction": {"median_speed_km_per_s": 1.1, "median_lifetime_ps": 29, "percent_of_heat_capacity_that_carries_half_the_heat": 0.23}, "frequency_below_which_heat_is_carried_cm-1": {"50%": 31, "90%": 101}, "percent_of_heat_by_frequency_cm-1": {"0 to 20": 20, "20 to 40": 46, "40 to 60": 15, "60 to 80": 6, "80 to 100": 3, "100 to 120": 3, "120 to 140": 2, "140 to 160": 1, "over 160": 4}, "percent_of_heat_by_branch": {"1": 23, "2": 26, "3": 29, "4": 3, "5": 3, "6": 1, "7 to 36": 14}, "modes_that_carry_the_most_heat": [{"branch": 3, "at": "q = (1/9, 0, 0)", "equivalent_wavevectors": 2, "frequency_cm-1": 24, "speed_km_per_s": 4.2, "lifetime_ps": 47, "percent_of_heat": 3.3}, {"branch": 3, "at": "q = (1/9, 0, 1/9)", "equivalent_wavevectors": 2, "frequency_cm-1": 25, "speed_km_per_s": 3.4, "lifetime_ps": 48, "percent_of_heat": 1.9}, {"branch": 3, "at": "q = (0, 0, 1/9)", "equivalent_wavevectors": 2, "frequency_cm-1": 13, "speed_km_per_s": 2.5, "lifetime_ps": 80, "percent_of_heat": 1.9}, {"branch": 3, "at": "q = (0, 1/9, 0)", "equivalent_wavevectors": 2, "frequency_cm-1": 20, "speed_km_per_s": 3.5, "lifetime_ps": 38, "percent_of_heat": 1.8}, {"branch": 2, "at": "q = (0, 0, 1/9)", "equivalent_wavevectors": 2, "frequency_cm-1": 10, "speed_km_per_s": 1.9, "lifetime_ps": 96, "percent_of_heat": 1.3}, {"branch": 2, "at": "q = (0, 1/9, 0)", "equivalent_wavevectors": 2, "frequency_cm-1": 10, "speed_km_per_s": 2.2, "lifetime_ps": 70, "percent_of_heat": 1.3}, {"branch": 3, "at": "q = (1/9, 0, −1/9)", "equivalent_wavevectors": 2, "frequency_cm-1": 29, "speed_km_per_s": 3.9, "lifetime_ps": 25, "percent_of_heat": 1.2}, {"branch": 3, "at": "q = (0, 1/9, −1/9)", "equivalent_wavevectors": 2, "frequency_cm-1": 23, "speed_km_per_s": 3.3, "lifetime_ps": 31, "percent_of_heat": 1.1}], "heat_capacity_weighted_anharmonic_linewidth_percent_of_frequency": 1.5, "cubic_forces_at_classical_thermal_displacements_percent_of_harmonic": 17, "four_phonon_percent_of_heat_carrying_phonons_scattering": 8, "tunnelling_percent_of_conductivity": 5}, "ground_state": {"method": "r²SCAN+rVV10", "program": "dft", "energy_above_hull_meV_per_atom": 1, "magnetic_order": "none"}, "notes_on_the_results": {"notes": ["The direction of the lowest principal value lies 5° from the normal to a and b.", "The conductivity would be 9% higher without four-phonon scattering, and 1% lower in the relaxation-time approximation.", "Our own correction for the longest sound waves, which phono3py's mesh samples poorly, gives 11% of the conductivity.", "The grains' walls are taken to scatter every phonon. The conductivity in grains includes 0.09 W/(m K) of tunnelling, which was calculated again with the walls' scattering added to the modes' widths. The values by axis within one grain include tunnelling.", "Tunnelling isn't calculated again for the mean values without four-phonon scattering and with one isotope of each element, but is held at 0.08 W/(m K).", "By the fitted force constants, the lowest optical mode at Γ is 60 cm⁻¹, moving the atoms mostly along b, with 78% of its kinetic energy on Se (65% on Se3 and 13% on Se1) and 15% on Y; and the lowest mode of the waves that double the cell, at q = (0, 0, 1/2), is 19 cm⁻¹, moving the atoms mostly along b, with 53% of its kinetic energy on Se (25% on Se1 and 21% on Se2), 30% on Y and 10% on S. Under 40 cm⁻¹ the fit can be off by tens of cm⁻¹, and can hide a weak instability. A mode can be low because its atoms are heavy, so these shares needn't show which atom is held most loosely.", "A separate calculation of its harmonic spectrum, by frozen waves, found no imaginary mode at its own wavevectors."]}, "run_times": {"this_property": ["Drawing of randomly displaced supercells: 3 s on 4 vCPUs (AMD EPYC).", "r²SCAN+rVV10 single point, 146 runs: from 5 s (48 atoms, 4 k-points) to 24 s (60 atoms, 12 k-points) on 16 vCPUs (AMD EPYC), summing to 31 min.", "r²SCAN DFPT permittivity and Born charges with their ground state (12 atoms, 48 k-points, further k-points of its own for the field's response): 46 s on 16 vCPUs (AMD EPYC).", "phono3py and FourPhonon, phonon Boltzmann transport with three-phonon scattering and randomly sampled four-phonon processes, after a fit of force constants to given forces (12 atoms, 729 three-phonon q-points): 9.4 min on 16 vCPUs (AMD EPYC).", "Together these used 11 vCPU-hours."]}}